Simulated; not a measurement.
{"formula": "Cs2RbSrF5", "space_group": "Immm", "property": "band gap", "method": {"name": "HSE06, without phonons or spin–orbit coupling, but for the values that name the coupling", "program": "dft"}, "notes": ["HSE06's band edges were sought on its k-mesh, at points where the ground state's bands lie at or near their edges, and where its own levels pointed to a narrower gap. So a place that symmetry doesn't fix is usually taken from those bands, and is only rough.", "Coordinates of k are in the reciprocal axes of the conventional cell."], "values": {"band_gap_eV": 7.14, "gap_type": "indirect, but nearly direct", "valence_top_at": "near k = (0.15, 0.19, 1)", "conduction_bottom_at": "Γ", "least_direct_gap_eV": 7.16, "least_direct_gap_at": "Γ", "band_gap_with_spin_orbit_eV": 7.12}, "structure": {"cell": {"a": 4.638, "b": 6.691, "c": 14.203}, "sites": [["Cs", "4i", 0, 0, 0.2848], ["Rb", "2b", 0, 0.5, 0.5], ["Sr", "2d", 0.5, 0, 0.5], ["F", "2c", 0.5, 0.5, 0], ["F", "8l", 0, 0.2518, 0.1218]], "relaxed_in": "r²SCAN", "starting_structure": "a calculated one from the Alexandria database"}, "ground_state": {"method": "r²SCAN", "program": "dft", "energy_above_hull_meV_per_atom": 74, "band_gap_eV": 5.97, "magnetic_order": "none"}, "notes_on_the_results": {"notes": ["The gap with spin–orbit coupling is HSE06's, less the 0.02 eV that the coupling takes from the gap in r²SCAN on this structure."], "on_the_method": {"known_error": "In our tests on 19 halides to which it gave over 6 eV, HSE06 was 2 eV narrower than the measured gap on average."}}, "run_times": {"this_property": ["HSE06 single point with band energies (9 atoms, 32 k-points, bands at 6 k-points): 14 s on 16 vCPUs (Intel Xeon).", "r²SCAN+SOC single point with band energies (9 atoms, 48 k-points, with a search for the band edges over many further k-points): 17 s on 16 vCPUs (Intel Xeon).", "Together these used 8.3 vCPU-minutes.", "Of these, the runs added for a study of the band edges with spin–orbit coupling (methods run: r²SCAN+SOC) used 4.5 vCPU-minutes.", "A calculation may also rest on runs that weren't added for it."]}}